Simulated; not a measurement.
{"formula": "Ru2VGe", "space_group": "Fm-3m", "property": "plasma frequency and Fermi velocity", "method": {"name": "r²SCAN", "program": "The DFT code and BoltzTraP2 26.3.1", "known_error": "In our tests on 28 metals, its plasma frequencies missed the measured ones by 13% in the median and were mostly too high, most of all in the magnets Fe and FeSn, at 1.7 and 2.6 times the measured."}, "notes": ["BoltzTraP2 interpolated the bands from 145 irreducible k-points. The sums over the Fermi surface are at 300 K, without spin–orbit coupling. The plasma frequency is Drude's, unscreened. All electrons are taken to have one mean free path λ, which isn't calculated. Correlations that make electrons heavier are left out.", "These are the figures of the magnetic order that is given, and can change much with that order.", "The remaining notes are on the crystal's structure and ground state.", "r²SCAN can give a metal moments that are too large, or that the real one lacks, and can choose the wrong order."], "caution": "The crystal's structure or ground state is in some doubt; see the notes after the results.", "structure": {"cell": {"a": 5.983}, "sites": [["Ru", "8c", 0.25, 0.25, 0.25], ["V", "4a", 0, 0, 0], ["Ge", "4b", 0.5, 0.5, 0.5]], "relaxed_in": "r²SCAN", "starting_structure": "a calculated one from the Materials Project"}, "values": {"plasma_frequency_eV": 2.54, "rms_fermi_velocity_1e5_m_per_s": 2.2, "resistivity_times_mean_free_path_1e-16_ohm_m2": 17.9, "spin_polarisation_of_current_percent": 94}, "ground_state": {"method": "r²SCAN", "program": "dft", "energy_above_hull_meV_per_atom": 0, "magnetic_order": "ferromagnetic", "kind_of_order_is_decided_in_this_method": false}, "notes_on_the_results": {"notes": ["The mean plasma frequency is 2.50 eV for the majority spin and 0.45 eV for the minority spin, which add in squares. In these sums the two spins have 0.68 and 0.01 states per eV and atom, with root-mean-square velocities of 2.17 and 4.17 × 10⁵ m/s. With one relaxation time, the current's spin polarisation is 94%, in favour of the majority spin.", "The remaining notes are on the crystal's structure and ground state.", "The magnetic order is undecided, since the lowest states are too close to rank with confidence."]}, "run_times": {"this_property": ["r²SCAN single point with band energies, 3 runs (4 atoms, 16×16×16 k-mesh, spin-polarised): from 14 s (bands at 56 k-points) to 22 s (bands at 320 k-points) on 4 vCPUs (AMD EPYC), summing to 51 s.", "BoltzTraP2, band interpolation and Boltzmann transport, 2 runs (4 atoms): 5 s (10 bands, 56 irreducible k-points) and 6 s (11 bands, 145 irreducible k-points) on 4 vCPUs (AMD EPYC).", "Together these used 4.1 vCPU-minutes."]}}